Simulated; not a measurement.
{"series": "Co(CO)3(NO)* → Co(CO)2(NO)* + CO* on CoSi(100)", "what_changes": "the layer that covers the face", "about": "These values are gathered from the members' own records, and the series may have further members that aren't given here. A pair of members is compared in the methods that have both. The methods disagree on it if two put it in opposite orders, each by more than any stated margin, and it's otherwise too close to tell if one is within that margin. Signs are counted likewise. A percentage is null where the mean size is within the margin. Agreement between methods doesn't show that they're right.", "quantities": [{"quantity": "the top above the free molecule, in eV", "methods_and_checks": ["Plane-wave PAW DFT. rev-vdW-DF2 made the structures and vibrations, from starts that learned potentials proposed, and r²SCAN+rVV10, optB88-vdW and RPBE are single points on those structures. optB88-vdW is close kin to rev-vdW-DF2, so their agreement shows little. RPBE has no dispersion, so it binds large fragments too weakly, to the slab and to each other. A star marks what is adsorbed. Energies are electronic, with no zero-point energy unless they say so. PET-MAD ran with D3 dispersion. A covered cell keeps its whole layer, and no barrier to getting through that is counted. Against 15 barriers of small molecules on Ru, Rh, Ir and NiAl, derived from measurements (three are those of functionals that match molecular beams, one of them RPBE), the mean absolute error was 0.41 eV (46% of the mean size) in rev-vdW-DF2, 0.50 (55%) in r²SCAN+rVV10, 0.35 (39%) in optB88-vdW and 0.16 (18%) in RPBE. On average rev-vdW-DF2 put the 7 from the gas 0.56 eV (77%) too low, the 5 splittings on the surface 0.29 eV (31%) too low and the 3 recombinations 0.28 eV (22%) too high. In rev-vdW-DF2, 29 differences between them of over 0.2 eV (0.87 on average) were 58% off, and 86% had the right sign. So rev-vdW-DF2 missed our pass mark (0.2 eV and 25%, with differences under 50% off and 85% right in sign). RPBE met it. Trends between faces are barely tested. No measured case had a halogen, a precursor or a large ligand, or was on Mo or a silicide. That check is of clean faces. Among spectators only two values were checked, water's binding among O on Ru and CO's barrier to burning among O on Rh (with 0.44 of a layer, against the measured 0.5), and the mean absolute error was 0.18 eV (20% of the mean size) in rev-vdW-DF2, 0.33 (37%) in r²SCAN+rVV10, 0.18 (21%) in optB88-vdW and 0.27 (30%) in RPBE. These are too few for a pass."], "members": [{"member": "none", "note": "On the lowest proposed path DFT couldn't converge this step's saddle, so the barrier is only an estimate, which may be too high or too low.", "rev-vdW-DF2": -2.2, "r²SCAN+rVV10": -2.66, "optB88-vdW": -2.14, "RPBE": -0.46}, {"member": "N(CH3)2*, 3 in the cell, or 2.6 a nm²", "note": "The Co–C distance is already 2.53 Å in the minimum before this saddle, which is past what counts as a bond. Its own record lists doubts. ", "rev-vdW-DF2": -2.11, "r²SCAN+rVV10": -2.54, "optB88-vdW": -2.14, "RPBE": -0.02}, {"member": "CO*, 4 in the cell, or 3.4 a nm²", "note": "On the lowest proposed path DFT found no saddle, and its start relaxed straight to the products. Its own record lists doubts.", "rev-vdW-DF2": -1.92, "r²SCAN+rVV10": -2.43, "optB88-vdW": -2.0, "RPBE": 0.17}, {"member": "I*, 5 in the cell, or 4.3 a nm²", "note": "On the lowest proposed path DFT found no saddle, and its start relaxed straight to the products. Its own record lists doubts.", "rev-vdW-DF2": -1.04, "r²SCAN+rVV10": -1.51, "optB88-vdW": -1.11, "RPBE": 1.48}, {"member": "CH3*, 6 in the cell, or 5.1 a nm²", "note": "Its own record lists doubts. ", "r²SCAN+rVV10": -1.41, "optB88-vdW": -1.36, "RPBE": 1.13}, {"member": "Cl*, 8 in the cell, or 6.8 a nm²", "note": "Its own record lists doubts. ", "r²SCAN+rVV10": -0.64, "optB88-vdW": -0.28, "RPBE": 2.47}, {"member": "H*, 15 in the cell, or 12.8 a nm²", "note": "On the lowest proposed path DFT found no saddle, and its start relaxed straight to the products. Its own record lists doubts. ", "r²SCAN+rVV10": -0.86, "optB88-vdW": -0.3, "RPBE": 1.53}, {"member": "Si*, 16 in the cell, or 13.7 a nm²", "note": "Its own record lists doubts.", "rev-vdW-DF2": -1.17, "r²SCAN+rVV10": -1.44, "optB88-vdW": -1.35, "RPBE": 0.22}, {"member": "Co*, 24 in the cell, or 20.5 a nm²", "note": "Its own record lists doubts.", "rev-vdW-DF2": -3.67, "optB88-vdW": -3.54, "RPBE": -1.29}]}]}